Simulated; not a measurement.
{"formula": "Sr2SiSe4", "space_group": "Ama2", "property": "band gap", "method": {"name": "HSE06, without phonons or spin–orbit coupling, but for the values that name the coupling", "program": "dft", "known_error": "In our tests on 150 semiconductors to which it gave 1 to 4 eV, HSE06 missed the measured gap by 0.3 eV on average, and was up to about 1 eV too narrow in ionic ones."}, "notes": ["Coordinates of k are in the reciprocal axes of the conventional cell."], "values": {"band_gap_eV": 3.43, "gap_type": "direct", "valence_top_at": "zone-boundary point k = (0, 1, 0)", "conduction_bottom_at": "zone-boundary point k = (0, 1, 0)", "least_direct_gap_eV": 3.43, "band_gap_with_spin_orbit_eV": 3.4}, "structure": {"cell": {"a": 10.167, "b": 10.503, "c": 7.4}, "sites": [["Sr", "4a", 0, 0, 0], ["Sr", "4b", 0.25, 0.1908, 0.4417], ["Si", "4b", 0.25, 0.2733, 0.9589], ["Se", "4b", 0.25, 0.0815, 0.8123], ["Se", "4b", 0.25, 0.4267, 0.7387], ["Se", "8c", 0.0653, 0.2844, 0.1328]], "relaxed_in": "r²SCAN+rVV10", "starting_structure": "a calculated one, made by putting other elements into a structure from the Materials Project or the Crystallography Open Database and relaxing it with the learned potential PET-OMat"}, "ground_state": {"method": "r²SCAN+rVV10", "program": "dft", "energy_above_hull_meV_per_atom": 10, "band_gap_eV": 2.91, "magnetic_order": "none"}, "notes_on_the_results": {"notes": ["The gap with spin–orbit coupling is HSE06's, less the 0.03 eV that the coupling takes from the gap in r²SCAN on this structure.", "The remaining notes are on the crystal's structure and ground state.", "The crystal lies 10 meV per atom above another structure of this formula, one from our own calculations in space group P2_1."]}, "run_times": {"this_property": ["HSE06 single point with band energies (14 atoms, 32 k-points, bands at 1 k-point): 46 s on 16 vCPUs (AMD EPYC).", "r²SCAN single point, 2 runs (14 atoms): 23 s (32 k-points) and 39 s (96 k-points) on 4 vCPUs (AMD EPYC).", "r²SCAN single point with band energies (14 atoms, 32 k-points, bands at 54 k-points): 16 s on 16 vCPUs (AMD EPYC).", "r²SCAN single point with band energies (14 atoms, 32 k-points, bands at 4 k-points): 27 s on 4 vCPUs (AMD EPYC).", "r²SCAN+SOC single point with band energies (14 atoms, 32 k-points, with a search for the band edges over many further k-points): 1.7 min on 16 vCPUs (AMD EPYC).", "Together these used 50 vCPU-minutes.", "Of these, the runs added for a study of the band edges with spin–orbit coupling (methods run: r²SCAN, r²SCAN+SOC) used 37 vCPU-minutes.", "A calculation may also rest on runs that weren't added for it."]}}